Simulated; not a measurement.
{"subject": "Diffusion of one O adatom on bare β-Si₃N₄(0001)", "series": ["Adatoms on bare β-Si₃N₄(0001), in which the adatom changes", "O adatoms on bare faces of compounds and semiconductors, in which the substrate changes"], "substrate": "The cell has H₁₈N₆₀Si₄₅ and one adatom, in 13.16 × 13.16 Å at 120°, and is 22.8 Å high. The slab was cut from the bulk crystal, with five atomic planes. Its lowest layers are held at the bulk's places, and their cut bonds are capped with H. Its top was annealed with the learned potential PET-MAD-S 1.6, and r²SCAN+rVV10 then chose among several forms. Its lattice constants are r²SCAN+rVV10's. This is the cleaved face, whose threefold Si and twofold N atoms have states in the gap. The crystal's own narrow channels run straight through the slab, to its held back. So a structure in which the slab's atoms have moved far can count some of that gain as binding. The clean slab was relaxed in each semilocal method, also from one random shake, which found nothing lower by over 0.02 eV.", "method": {"r²SCAN+rVV10": "Plane-wave PAW in the DFT code, with a cutoff of 570 eV (the middle of a smooth one), 2 × 2 k-points centred on Γ, Gaussian smearing of 0.01 eV extrapolated to zero, and a dipole correction. Spin is collinear, with a free moment. Each site and saddle is converged to 0.03 eV/Å on DFT's own forces, and each saddle's DFT curvature along its path is negative or nearly zero, unless a doubt says otherwise. Forces had an SCF tolerance of 1e-6 eV an atom, which is looser than the default. Each energy had the default, and the program's search for lower electronic states.", "rev-vdW-DF2": "Converged in the same way in the same cell, with a cutoff of 510 eV. Its points began at r²SCAN+rVV10's, and it had no search of its own for other sites or paths.", "PBEsol": "Converged in the same way in the same cell, with a cutoff of 510 eV. Its points began at r²SCAN+rVV10's, and it had no search of its own for other sites or paths.", "HSE06+D3(BJ)": "Single points on r²SCAN+rVV10's structures, at 510 eV, with the search for lower electronic states. D3 has its published weights, under which its coefficients can jump along a path, so the barriers are HSE06's without it. Only each route's highest saddle was repeated.", "search": "The learned potential PET-MAD-S v1.6.0 and then PET-OMAD-S v1.0.0, corrected to this case's 60 r²SCAN+rVV10 points, proposed the structures. From 17 unlike places it found 6 sites and traced 14 paths between sites. Exchange with the surface's atoms isn't covered. Every energy here is DFT's, but which sites a saddle joins, and the stability of each point in other directions, rest on that corrected potential. Routes that stop at a minimum beneath the surface weren't sought.", "left_out": "The energies have no zero-point or thermal part, and no spin–orbit coupling. The cell is neutral, and the surface has no defects but those named."}, "known_errors": ["Against 87 measured barriers on flat faces, mostly of metals, r²SCAN+rVV10's median error is 26% (0.08 eV), more often too high than too low, which misses our mark of 20%. Between cases that share an adatom or a substrate and differ by over 0.1 eV, it has the right order in 169 of 186 pairs, with a mean error of 47% of the mean difference. The measurements have errors too, and those of different laboratories sometimes differ severalfold. Only 9 of them aren't on metals (Ge(001), Si(001), TiO2(110), graphene), and there the median error is 31% (0.09 eV), or 26% in PBEsol.", "Against 26 measured adsorption energies of metal atoms, nearly all on metals, r²SCAN+rVV10's median error is 26% (0.53 eV; always guessing the measured median gives 15%), and it binds too strongly in 21. That misses our mark of 10%.", "A harder search from other starts, begun on another potential, was made for 19 random cases of this sort (4 slower ones, on the less symmetric faces above all, had not ended, and may do worse). It changed 1 of 18 barriers by over 0.03 eV (+0.12 eV), and 3 more had a value in only one of the searches. Rearranged structures are only met by chance, and it met one over 0.1 eV below the usual search's lowest in 4 of those cases. In one its lowest site was 0.1 eV (3%) lower.", "Thicker or wider slabs of this sort weren't tried with an adatom."], "meanings": "An adsorption energy is from the clean slab and the free atom, and is negative where the atom binds. A barrier for hopping is the highest saddle on the lowest route that was found from the adatom's lowest site to a copy of it, less that site's energy. A structure counts as rearranged, and not as a site, if an atom of the slab has left its place, or if the adatom lies over 2 Å below where it would touch the slab from above (by covalent radii).", "energies_eV": {"barrier for hopping, in the easiest direction": {"r²SCAN+rVV10": 1.403, "rev-vdW-DF2": 1.373, "PBEsol": 1.426, "HSE06": 1.373}, "adsorption energy": {"r²SCAN+rVV10": -3.885, "rev-vdW-DF2": -4.153, "PBEsol": -4.464, "HSE06+D3(BJ)": -3.68}}, "agreement_between_methods": ["The barrier for hopping spans 0.053 eV among these 4 methods, or 4% of their mean size.", "The adsorption energy spans 0.784 eV among these 4 methods, or 19% of their mean size.", "They agree on the sign of each energy that more than one of them gives."], "rates_per_second": {"about": "At 25, 100, 250 and 400 °C, for crossing one copy of that saddle from the site that its barrier counts from, by transition-state theory with no tunnelling or recrossing. Every method takes r²SCAN+rVV10's prefactors, which treat the adatom alone, on a held slab, as a quantum harmonic oscillator. The prefactors haven't been checked against measurements, and an error of 0.1 eV in a barrier changes a rate 49-fold at 25 °C and 5.6-fold at 400 °C.", "hopping, in the easiest direction": {"prefactor": "9.2e12, 9.1e12, 9.1e12, 9.2e12 (from vibrations of 6.8, 11.3 and 22.9 THz at the site, and 7.4 and 26.0 THz across the saddle)", "r²SCAN+rVV10": "1.8e-11, 1.0e-6, 2.8e-1, 2.9e2", "rev-vdW-DF2": "5.7e-11, 2.6e-6, 5.4e-1, 4.8e2", "PBEsol": "7.2e-12, 5.0e-7, 1.7e-1, 1.9e2", "HSE06": "5.7e-11, 2.6e-6, 5.4e-1, 4.8e2", "fastest_over_slowest": "7.9, 5.2, 3.2, 2.5"}}, "routes_in_r²SCAN+rVV10": {"barrier for hopping, in the easiest direction": "Routes of this height span the whole plane. On the corrected potential one of them has 6 moves, of 1.7, 1.4, 3.6, 1.4, 1.0 and 1.7 Å, and advances by (-6.6, -3.8) Å."}, "sites_and_saddles_in_r²SCAN+rVV10": {"lowest site": {"nearest_neighbours_A": "1 N at 1.61, 1 Si at 1.64", "height_over_the_clean_slab's_outermost_atom_A": 0.6, "most_displaced_atom_of_the_slab": "N, by 0.28 Å", "adatom's_Bader_charge_e": -0.95, "adatom's_Hirshfeld_moment_muB": 0.0, "highest_filled_and_lowest_empty_level_at_the_sampled_k_points_from_the_vacuum_eV": {"r²SCAN+rVV10": [-6.34, -3.49], "HSE06+D3(BJ)": [-6.9, -3.17]}, "atoms_around_the_adatom_A": "O 0.00 0.00 0.00; N 1.36 -0.07 -0.85; Si 0.21 -1.32 -0.94; N -0.82 -1.39 -2.30; Si 1.65 0.87 -2.28; N 1.11 -2.79 -0.58; N -3.05 -0.39 -0.82; N 0.93 2.45 -2.29; Si 0.25 3.41 -1.05; Si -2.56 -1.18 -2.22; N -1.33 3.45 -0.81; N 1.10 0.06 -3.75; Si 0.10 -1.36 -3.77; Si -3.78 1.01 -1.06; Si 2.77 -2.77 -1.06; N 3.35 1.05 -2.30"}, "saddle of the hop": {"energy_over_the_lowest_site_eV": 1.403, "nearest_neighbours_A": "1 N at 1.31", "height_over_the_clean_slab's_outermost_atom_A": 0.79, "most_displaced_atom_of_the_slab": "Si, by 0.45 Å", "adatom's_Bader_charge_e": -0.47, "adatom's_Hirshfeld_moment_muB": 0.51, "highest_filled_and_lowest_empty_level_at_the_sampled_k_points_from_the_vacuum_eV": {"r²SCAN+rVV10": [-5.94, -4.25], "HSE06+D3(BJ)": [-6.37, -3.66]}, "adatom's_rough_share_of_the_motion_along_the_path": 0.96, "atoms_around_the_adatom_A": "O 0.00 0.00 0.00; N 0.10 0.76 -1.07; Si 0.62 -0.16 -2.50; Si -0.53 2.41 -0.96; N -0.07 -1.71 -2.45; N -2.29 2.10 -0.79; Si -3.12 0.68 -1.26; N 2.35 -0.36 -2.49; N -2.41 -0.25 -2.50; Si -1.80 -1.89 -2.41; N -2.28 -2.68 -1.01; Si 3.51 -0.25 -1.25; N 1.88 -3.13 -1.01; N -0.08 3.10 -2.49; N 0.19 0.72 -3.94; Si 0.95 -3.11 -2.41"}, "other site 1": {"energy_over_the_lowest_site_eV": 0.171, "nearest_neighbours_A": "1 N at 1.45, 1 Si at 1.77", "height_over_the_clean_slab's_outermost_atom_A": 0.61, "most_displaced_atom_of_the_slab": "Si, by 0.47 Å", "adatom's_Bader_charge_e": -0.89, "adatom's_Hirshfeld_moment_muB": 0.0, "highest_filled_and_lowest_empty_level_at_the_sampled_k_points_from_the_vacuum_eV": {"r²SCAN+rVV10": [-6.03, -4.7]}, "atoms_around_the_adatom_A": "O 0.00 0.00 0.00; N 0.08 -1.17 -0.85; Si -0.52 1.43 -0.89; N 0.15 0.94 -2.41; Si 0.84 -0.60 -2.38; N -2.12 1.74 -0.86; Si -0.63 -2.69 -1.00; N 0.29 3.09 -0.59; N 2.53 -0.49 -2.27; N 2.86 1.89 -0.81; Si 1.96 3.19 -1.05; N -1.64 -2.90 -2.33; N 0.30 -1.52 -3.77; Si 3.24 1.10 -2.23; N 0.30 -4.12 -0.62; Si -0.40 1.74 -3.80"}}, "clean_surface": {"band_edges_on_a_Γ_centred_3x3_mesh_from_the_vacuum_eV": {"r²SCAN+rVV10": [-6.19, -3.34], "HSE06+D3(BJ)": [-6.75, -3.02]}, "the_same_at_the_k_points_of_the_adatom's_runs,_which_can_miss_the_edges": {"r²SCAN+rVV10": [-6.19, -3.35], "HSE06+D3(BJ)": [-6.75, -3.03]}}, "free_atom": {"moment_muB": {"r²SCAN+rVV10": 2.0, "rev-vdW-DF2": 2.0, "PBEsol": 2.0, "HSE06+D3(BJ)": 2.0}}, "run_times": ["r²SCAN+rVV10 relaxation of a clean slab (123 atoms): 97 s on 16 vCPUs (AMD EPYC).", "search for sites and paths on the learned potential PET-MAD-S v1.6.0 (124 atoms): 1,396 s on 8 vCPUs (AMD EPYC).", "r²SCAN+rVV10 single points that steer the search in the DFT code, 11 runs (124 atoms): 92 to 285 s each on 16 vCPUs (AMD EPYC).", "search for sites and paths on the learned potential PET-OMAD-S v1.0.0, corrected to the DFT points so far, 7 runs (124 atoms): 861 to 2,547 s each on 8 vCPUs (AMD EPYC, Intel Xeon).", "r²SCAN+rVV10 points that settle a minimum, and its search for lower states, in the DFT code, 3 runs (124 atoms): 217 to 370 s each on 16 vCPUs (AMD EPYC).", "r²SCAN+rVV10 points that settle a saddle, and its search for lower states, in the DFT code, 5 runs (124 atoms): 254 to 965 s each on 16 vCPUs (AMD EPYC).", "r²SCAN+rVV10 single point of a clean slab, with the search for lower states, in the DFT code (123 atoms): 81 s on 16 vCPUs (AMD EPYC).", "r²SCAN+rVV10 states of a free atom in the DFT code (1 atoms): 51 s on 8 vCPUs (AMD EPYC).", "r²SCAN+rVV10 single point of a clean slab, for its band edges, in the DFT code (123 atoms): 9 s on one H200.", "r²SCAN+rVV10 single points for the adatom's vibrations in the DFT code, 2 runs (124 atoms): 158 to 343 s each on 16 vCPUs (AMD EPYC).", "rev-vdW-DF2 relaxation of a clean slab, 2 runs (123 atoms): 43 to 146 s each on 16 vCPUs (AMD EPYC).", "rev-vdW-DF2 single point of a clean slab, with the search for lower states, in the DFT code (123 atoms): 86 s on 16 vCPUs (AMD EPYC).", "rev-vdW-DF2 states of a free atom in the DFT code (1 atoms): 38 s on 8 vCPUs (AMD EPYC).", "rev-vdW-DF2 points that settle a minimum, and its search for lower states, in the DFT code, 2 runs (124 atoms): 161 to 245 s each on 16 vCPUs (AMD EPYC).", "rev-vdW-DF2 points that settle a saddle, and its search for lower states, in the DFT code, 2 runs (124 atoms): 195 to 372 s each on 16 vCPUs (AMD EPYC).", "PBEsol relaxation of a clean slab, 2 runs (123 atoms): 29 to 96 s each on 16 vCPUs (AMD EPYC).", "PBEsol single point of a clean slab, with the search for lower states, in the DFT code (123 atoms): 79 s on 16 vCPUs (AMD EPYC).", "PBEsol states of a free atom in the DFT code (1 atoms): 16 s on 8 vCPUs (AMD EPYC).", "PBEsol points that settle a minimum, and its search for lower states, in the DFT code, 2 runs (124 atoms): 137 to 203 s each on 16 vCPUs (AMD EPYC).", "PBEsol points that settle a saddle, and its search for lower states, in the DFT code, 2 runs (124 atoms): 192 to 241 s each on 16 vCPUs (AMD EPYC).", "HSE06+D3(BJ) single point of a clean slab, with the search for lower states, in the DFT code (123 atoms): 34 s on one H100.", "HSE06+D3(BJ) states of a free atom in the DFT code (1 atoms): 41 s on 8 vCPUs (AMD EPYC).", "HSE06+D3(BJ) single point of a clean slab, for its band edges, in the DFT code (123 atoms): 9 s on one H100.", "HSE06+D3(BJ) single points, with the search for lower states, in the DFT code (124 atoms): 53 s on one H200."]}